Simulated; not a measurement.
{"series": "on bare cubic TaN(100), distorted: BL₃ dissociates at its bond to L", "what_changes": "the ligand L", "about": "These values are gathered from the members' own records, and the series may have further members that aren't given here. A pair of members is compared in the methods that have both. The methods disagree on it if two put it in opposite orders, each by more than any stated margin, and it's otherwise too close to tell if one is within that margin. Signs are counted likewise. A percentage is null where the mean size is within the margin. Agreement between methods doesn't show that they're right.", "quantities": [{"quantity": "the barrier from the lowest earlier minimum on the surface to the saddle, in eV", "methods_and_checks": ["Plane-wave PAW DFT on slabs in the DFT code, with no zero-point terms. A learned potential proposed the structures, r²SCAN+rVV10 converged them, and any other method is a single point on those. This sort of step missed our check against measurements. Against 10 barriers from the gas to the dissociation of H₂, CH₄ and NH₃ on elemental metals, derived from experiments, r²SCAN+rVV10 was off by 0.34 eV on average (55% of their mean size), and too low in 9. Of 24 differences over 0.3 eV between those cases, r²SCAN+rVV10 had the right sign in 24, and was off by 0.26 eV (35%) on average. Most of the references are for a rigid face, where ours relaxes. That of H₂ on Ru is on the way in from the gas, where ours is a later saddle. No precursor was checked. RPBE has no dispersion term, so can put a state that dispersion binds, as it does a large adsorbed molecule, far too high. The methods' agreement is therefore also counted without it."], "members": [{"member": "Cl", "note": "Its own record lists a doubt.", "r²SCAN+rVV10": 0.15, "rev-vdW-DF2": 0.15, "RPBE": 0.13}, {"member": "H (monomer)", "note": "Its own record lists a doubt. The program warned of one of its states in rev-vdW-DF2 and RPBE.", "r²SCAN+rVV10": 0.8, "rev-vdW-DF2": 0.84, "RPBE": 0.76}], "agreement": {"margin": 0.03, "all methods but RPBE": {"on_each_member's_sign": {"agree": 2, "disagree": 0}, "on_each_pair's_order": {"agree": 1, "disagree": 0}}, "all methods": {"on_each_member's_sign": {"agree": 2, "disagree": 0}, "on_each_pair's_order": {"agree": 1, "disagree": 0}}, "rev-vdW-DF2 against r²SCAN+rVV10": {"on_each_member's_sign": {"agree": 2, "disagree": 0}, "on_each_pair's_order": {"agree": 1, "disagree": 0}, "mean_difference": 0.02, "mean_absolute_difference_as_percent_of_the_mean_size": 4.2, "mean_absolute_difference_in_changes_between_members_as_percent_of_their_mean_size": 6.2}, "RPBE against r²SCAN+rVV10": {"on_each_member's_sign": {"agree": 2, "disagree": 0}, "on_each_pair's_order": {"agree": 1, "disagree": 0}, "mean_difference": -0.03, "mean_absolute_difference_as_percent_of_the_mean_size": 6.3, "mean_absolute_difference_in_changes_between_members_as_percent_of_their_mean_size": 3.1}}}, {"quantity": "the largest rise on the whole way from the reactants to the products, any desorption included, in eV", "methods_and_checks": ["Plane-wave PAW DFT on slabs in the DFT code, with no zero-point terms. A learned potential proposed the structures, r²SCAN+rVV10 converged them, and any other method is a single point on those. This sort of step missed our check against measurements. Against 10 barriers from the gas to the dissociation of H₂, CH₄ and NH₃ on elemental metals, derived from experiments, r²SCAN+rVV10 was off by 0.34 eV on average (55% of their mean size), and too low in 9. Of 24 differences over 0.3 eV between those cases, r²SCAN+rVV10 had the right sign in 24, and was off by 0.26 eV (35%) on average. Most of the references are for a rigid face, where ours relaxes. That of H₂ on Ru is on the way in from the gas, where ours is a later saddle. No precursor was checked. RPBE has no dispersion term, so can put a state that dispersion binds, as it does a large adsorbed molecule, far too high. The methods' agreement is therefore also counted without it."], "members": [{"member": "Cl", "note": "Its own record lists a doubt.", "r²SCAN+rVV10": 0.15, "rev-vdW-DF2": 0.15, "RPBE": 0.13}, {"member": "H (monomer)", "note": "Its own record lists a doubt. The program warned of one of its states in rev-vdW-DF2 and RPBE.", "r²SCAN+rVV10": 0.8, "rev-vdW-DF2": 0.84, "RPBE": 0.76}], "agreement": {"margin": 0.03, "all methods but RPBE": {"on_each_member's_sign": {"agree": 2, "disagree": 0}, "on_each_pair's_order": {"agree": 1, "disagree": 0}}, "all methods": {"on_each_member's_sign": {"agree": 2, "disagree": 0}, "on_each_pair's_order": {"agree": 1, "disagree": 0}}, "rev-vdW-DF2 against r²SCAN+rVV10": {"on_each_member's_sign": {"agree": 2, "disagree": 0}, "on_each_pair's_order": {"agree": 1, "disagree": 0}, "mean_difference": 0.02, "mean_absolute_difference_as_percent_of_the_mean_size": 4.2, "mean_absolute_difference_in_changes_between_members_as_percent_of_their_mean_size": 6.2}, "RPBE against r²SCAN+rVV10": {"on_each_member's_sign": {"agree": 2, "disagree": 0}, "on_each_pair's_order": {"agree": 1, "disagree": 0}, "mean_difference": -0.03, "mean_absolute_difference_as_percent_of_the_mean_size": 6.3, "mean_absolute_difference_in_changes_between_members_as_percent_of_their_mean_size": 3.1}}}, {"quantity": "the saddle's energy from the gas, in eV", "methods_and_checks": ["Plane-wave PAW DFT on slabs in the DFT code, with no zero-point terms. A learned potential proposed the structures, r²SCAN+rVV10 converged them, and any other method is a single point on those. This sort of step missed our check against measurements. Against 10 barriers from the gas to the dissociation of H₂, CH₄ and NH₃ on elemental metals, derived from experiments, r²SCAN+rVV10 was off by 0.34 eV on average (55% of their mean size), and too low in 9. Of 24 differences over 0.3 eV between those cases, r²SCAN+rVV10 had the right sign in 24, and was off by 0.26 eV (35%) on average. Most of the references are for a rigid face, where ours relaxes. That of H₂ on Ru is on the way in from the gas, where ours is a later saddle. No precursor was checked. RPBE has no dispersion term, so can put a state that dispersion binds, as it does a large adsorbed molecule, far too high. The methods' agreement is therefore also counted without it."], "members": [{"member": "Cl", "note": "Its own record lists a doubt.", "r²SCAN+rVV10": -2.89, "rev-vdW-DF2": -2.53, "RPBE": -1.47}, {"member": "H (monomer)", "note": "Its own record lists a doubt. The program warned of one of its states in rev-vdW-DF2 and RPBE.", "r²SCAN+rVV10": -2.06, "rev-vdW-DF2": -1.76, "RPBE": -1.35}], "agreement": {"margin": 0.03, "all methods but RPBE": {"on_each_member's_sign": {"agree": 2, "disagree": 0}, "on_each_pair's_order": {"agree": 1, "disagree": 0}}, "all methods": {"on_each_member's_sign": {"agree": 2, "disagree": 0}, "on_each_pair's_order": {"agree": 1, "disagree": 0}}, "rev-vdW-DF2 against r²SCAN+rVV10": {"on_each_member's_sign": {"agree": 2, "disagree": 0}, "on_each_pair's_order": {"agree": 1, "disagree": 0}, "mean_difference": 0.33, "mean_absolute_difference_as_percent_of_the_mean_size": 13.3, "mean_absolute_difference_in_changes_between_members_as_percent_of_their_mean_size": 7.2}, "RPBE against r²SCAN+rVV10": {"on_each_member's_sign": {"agree": 2, "disagree": 0}, "on_each_pair's_order": {"agree": 1, "disagree": 0}, "mean_difference": 1.06, "mean_absolute_difference_as_percent_of_the_mean_size": 43.0, "mean_absolute_difference_in_changes_between_members_as_percent_of_their_mean_size": 85.5}}}, {"quantity": "the adsorption energy, in eV", "methods_and_checks": ["Plane-wave PAW DFT on slabs in the DFT code, with no zero-point terms. A learned potential proposed the structures, r²SCAN+rVV10 converged them, and any other method is a single point on those. This sort of step missed our check against measurements. Against 10 barriers from the gas to the dissociation of H₂, CH₄ and NH₃ on elemental metals, derived from experiments, r²SCAN+rVV10 was off by 0.34 eV on average (55% of their mean size), and too low in 9. Of 24 differences over 0.3 eV between those cases, r²SCAN+rVV10 had the right sign in 24, and was off by 0.26 eV (35%) on average. Most of the references are for a rigid face, where ours relaxes. That of H₂ on Ru is on the way in from the gas, where ours is a later saddle. No precursor was checked. RPBE has no dispersion term, so can put a state that dispersion binds, as it does a large adsorbed molecule, far too high. The methods' agreement is therefore also counted without it."], "members": [{"member": "Cl", "note": "Its own record lists a doubt.", "r²SCAN+rVV10": -3.04, "rev-vdW-DF2": -2.68, "RPBE": -1.6}, {"member": "H (monomer)", "note": "Its own record lists a doubt. The program warned of one of its states in rev-vdW-DF2 and RPBE.", "r²SCAN+rVV10": -2.86, "rev-vdW-DF2": -2.6, "RPBE": -2.11}], "agreement": {"margin": 0.03, "all methods but RPBE": {"on_each_member's_sign": {"agree": 2, "disagree": 0}, "on_each_pair's_order": {"agree": 1, "disagree": 0}}, "all methods": {"on_each_member's_sign": {"agree": 2, "disagree": 0}, "on_each_pair's_order": {"agree": 0, "disagree": 1}}, "rev-vdW-DF2 against r²SCAN+rVV10": {"on_each_member's_sign": {"agree": 2, "disagree": 0}, "on_each_pair's_order": {"agree": 1, "disagree": 0}, "mean_difference": 0.31, "mean_absolute_difference_as_percent_of_the_mean_size": 10.5, "mean_absolute_difference_in_changes_between_members_as_percent_of_their_mean_size": 55.6}, "RPBE against r²SCAN+rVV10": {"on_each_member's_sign": {"agree": 2, "disagree": 0}, "on_each_pair's_order": {"agree": 0, "disagree": 1}, "mean_difference": 1.09, "mean_absolute_difference_as_percent_of_the_mean_size": 37.1, "mean_absolute_difference_in_changes_between_members_as_percent_of_their_mean_size": 383.3}}}, {"quantity": "the reaction energy, in eV", "methods_and_checks": ["Plane-wave PAW DFT on slabs in the DFT code, with no zero-point terms. A learned potential proposed the structures, r²SCAN+rVV10 converged them, and any other method is a single point on those. This sort of step missed our check against measurements. Against 10 barriers from the gas to the dissociation of H₂, CH₄ and NH₃ on elemental metals, derived from experiments, r²SCAN+rVV10 was off by 0.34 eV on average (55% of their mean size), and too low in 9. Of 24 differences over 0.3 eV between those cases, r²SCAN+rVV10 had the right sign in 24, and was off by 0.26 eV (35%) on average. Most of the references are for a rigid face, where ours relaxes. That of H₂ on Ru is on the way in from the gas, where ours is a later saddle. No precursor was checked. RPBE has no dispersion term, so can put a state that dispersion binds, as it does a large adsorbed molecule, far too high. The methods' agreement is therefore also counted without it."], "members": [{"member": "Cl", "note": "Its own record lists a doubt.", "r²SCAN+rVV10": -3.7, "rev-vdW-DF2": -3.18, "RPBE": -1.83}, {"member": "H (monomer)", "note": "Its own record lists a doubt. In RPBE another of its products lies lower.", "r²SCAN+rVV10": -2.22, "rev-vdW-DF2": -1.88, "RPBE": -1.23}], "agreement": {"margin": 0.03, "all methods but RPBE": {"on_each_member's_sign": {"agree": 2, "disagree": 0}, "on_each_pair's_order": {"agree": 1, "disagree": 0}}, "all methods": {"on_each_member's_sign": {"agree": 2, "disagree": 0}, "on_each_pair's_order": {"agree": 1, "disagree": 0}}, "rev-vdW-DF2 against r²SCAN+rVV10": {"on_each_member's_sign": {"agree": 2, "disagree": 0}, "on_each_pair's_order": {"agree": 1, "disagree": 0}, "mean_difference": 0.43, "mean_absolute_difference_as_percent_of_the_mean_size": 14.5, "mean_absolute_difference_in_changes_between_members_as_percent_of_their_mean_size": 12.2}, "RPBE against r²SCAN+rVV10": {"on_each_member's_sign": {"agree": 2, "disagree": 0}, "on_each_pair's_order": {"agree": 1, "disagree": 0}, "mean_difference": 1.43, "mean_absolute_difference_as_percent_of_the_mean_size": 48.3, "mean_absolute_difference_in_changes_between_members_as_percent_of_their_mean_size": 59.5}}}]}